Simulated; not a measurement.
{"film": "Cu", "face": "Cu(111)", "precursor": "[Cu(iPr-amd)]2", "co_reactants": ["O2"], "abbreviations": {"HiPr-amd": "N,N'-diisopropylacetamidine, C8H18N2", "iPr-amd": "N,N'-diisopropylacetamidinate, C8H17N2"}, "about": "A calculated cycle of thermal atomic layer deposition (ALD), in growth on one face of the film itself, so it says nothing of nucleation on another material. Its values are calculated, and use a measurement only where they say so. The precursor and the process may never have been tried, and volatility wasn't calculated. * marks an adsorbed species, (g) a gas and (s) a solid. Formulas show which atoms are joined, and no multiple bonds.", "caveat": "In rev-vdW-DF2's tests of this slab with Cl, CO and an adatom, a finer k-mesh than the energies' moved an energy of adsorption by up to 0.02 eV (1.4%), a wider cell (where the site was the same) by 0.03 eV (2.2%), and more held layers by 0.04 eV (3.0%), where the percentages are of those energies' mean size.", "series": ["Thermal ALD on Cu(111) with O2, in which the metal's precursor changes", "Thermal ALD on Cu(111) from [Cu(iPr-amd)]2, in which the co-reactant changes", "Thermal ALD from [Cu(iPr-amd)]2 and O2, in which the film or its face changes"], "conditions": "[Cu(iPr-amd)]2 at 10 Pa for 2 s, then O2 at 100 Pa for 10 s, each followed by 5 s in vacuum. Single Cu(iPr-amd) units are in equilibrium with larger molecules, which are taken to land as such units with no barrier.", "method": {"slab": "The slab was cut from the crystal at rev-vdW-DF2's lattice (a = 3.608 Å), and is 6.2 Å thick, with its lowest 50% of atoms held.", "dft": "Plane-wave PAW DFT in our DFT code. Each adsorbed fragment and each step was calculated alone on a slab about 11 to 14 Å wide. Learned potentials proposed poses and paths, and rev-vdW-DF2 gave the structures and the adsorbates' harmonic vibrations. r²SCAN+rVV10, optB88-vdW and RPBE are single points on those. optB88-vdW is close kin to rev-vdW-DF2, so their agreement shows little. RPBE has no dispersion, and can leave a molecule unbound on those structures, which acts as a false barrier to its landing, so its kinetics means little for bulky precursors.", "network": "The steps were listed by rule: the loss of each ligand, the scissions of small fragments, chosen transfers of H and of ligands, and the ways to volatile products. A step outside that list may be faster. A metal complex or silane that any of our cycles doses is taken only in the pose in which it lands, even where a step makes it on the face. Some have a form that is lower by 0.2 to about 2 eV, so such a step can be far too slow. A larger ligand breaks down only by the one or two routes that a rough search with the learned potential PET-MAD found easiest, and takes H in one order. That choice matters: for one Ru precursor, adding other cycles' carbon fragments cut the growth 7 to 600 times, and the precursor's own deposition thousands of times.", "rates": "Harmonic transition-state theory, on the adsorbates' own modes less a saddle's lowest, with those under 50 cm⁻¹ raised to that, and ideal gases with their full entropy. There's no tunnelling, and equivalent paths count once. Diffusion and a molecule's landing in its adsorbed state are assumed to have no barrier. An atom joins or leaves a solid, with no barrier, as a bare adatom. On a flat face a lone one usually lies well above the solid, so the last ligand may leave more easily at a real step or island. A metal atom can also do so with one of the face's O, as at a kink, and in a further run with one halogen. Either can give etching, which may or may not be real. Where DFT's layers of a compound film's own elements, or of Al or Zn, gather into islands, atoms also pass straight between those and the solids, which can speed etching as well as growth, though a step's values are a lone adatom's. Other atoms first have to leave theirs.", "simulation": "Our own mean-field rate equations, with 15 sites a nm² and nothing fitted to measurements, ran from the clean face for up to 100 cycles. Residues can go on building up for thousands, so even a growth that isn't marked as still changing may later fall, or stop. By-products never return, one with a metal, Si or B but no C or H leaves no faster than its vapour pressure in that functional allows (where it isn't also a reactant, and the calculated solids and 100 Pa of O2 can make it up; RPBE's is often many powers of ten above the others', and can give false etching), and the face keeps its structure. In a cycle, residues stay on top and block the face, and a solid that their chemical potentials favour is only noted. The precursor was also run by itself, on the steps that all its cycles on this face share, and once more with its metal's carbides, nitrides, oxides and phosphides free to grow and one atomic layer of the film within reach. Any carbon of its own can also become graphite, with no barrier, in a third such run, and in no other. In those three its own O, and its N except on a nitride, are crowded as its other fragments are. No other solid has a surface of its own, so the model can miss the growth of an oxide that ends a real window. The cycles ended sooner only where they repeated exactly, or were very slow to integrate. Any others are marked as still changing if their deposit varied by over 5% plus 0.005 atoms a nm² in the last 30, unless they swing. A swing's mean can depend on the time steps. Bare foreign adatoms that are under 1e-20 a site name no solid, unless the face also holds islands of them, or bare carbon chains.", "crowding": "A fragment's binding weakens as in DFT's layers of it, or of one with the same two or more atoms other than H, and steeply beyond the densest, which a small cell can make too sharp for a large ligand. Any other, and NH3, is raised by the layer's spreading pressure times its van der Waals footprint, and if it's volatile by at most its binding. Any attraction in DFT's layers is left out, unless single atoms gather into islands. A gas with a calculated vapour pressure counts as volatile above 1e-4 Pa, a sharp switch that can itself start or stop the growth. Only this cycle's own layers lend their curves, so another cycle on this face may crowd the same fragment differently. A molecule that may lie on top of the layer takes almost no room, so one that evaporates slowly can pile up past a layer. A metal complex's saddle is raised as its reactants are, and any other by the mean of its two sides. There are no hydrogen bonds between unlike species, so NH3 and H2O are hindered too much. In 5678 of our rev-vdW-DF2 calculations of a fragment or a saddle in a layer of another, made after this rule was chosen, the mean rise was 0.52 eV, and 0.80 eV by this rule, whose mean error was 0.50 eV (77% of the rises' mean size). 40% of those layers were of O, CO, Cl or F, and 75% on pure metals. A full layer can jam, since a step's products need their whole size in it, which can give a false lack of growth. Growth can be very sensitive to those sizes: making one residue 7% smaller cut one cycle's a hundredfold, and giving fragments that differ only in H their own sizes, in place of one, moved some onsets by over 200 K, in several functionals alike. The model also assumes that H crowds only H, that bare metal atoms crowd only each other, that a co-reactant's own O, N, halogen, Si, B, Al or Zn species crowd only each other (but for O beside a halide or oxide precursor), and that all the rest crowd each other. In DFT's layers those groups do crowd each other. The assumption stands in for a real layer's defects and for reactions on top of it, so the groups' amounts can add up to more than a real face holds. One further run has a single group. Where a layer was calculated in two cells, and its lone fragment binds more strongly in the wider one than in the narrower, that gain is left out, as is any smaller repulsion."}, "checks_against_measurements": ["This model missed our pass mark against published processes (70% of each outcome right, and temperatures within 50 K, better than guessing their median and 75% in order). So did an earlier version, whose cases guided its changes. It ran at its own doses, on flat faces, and is fitted to no case, but wasn't built blind to any. Growth counted, self-limited or not, at any temperature that the paper tried, unless one foreign solid stayed favoured. The figures are rev-vdW-DF2's. Its new cases are too few for a pass. Of 6 processes that grew the metal, it grew it in 3, but all of those are just old cases with one more dose. In 6 that grew an oxide or a nitride, it grew no metal, but nothing else either. For 7 precursors, its temperatures of decomposition were a mean 219 K from the published ones (42% of the absolute temperature; +162 K with its sign), or 120 K (23%; +40 K) if their carbon can become graphite, against 85 K for guessing their median. Many of the published ones are only upper bounds, and one is disputed. On the old cases, which are no test of the changes, it grew the metal in 19 of the 24 that did (RPBE in 4, and rev-vdW-DF2 in 2 if every adsorbate crowds every other), and wrongly in 3 of the 11 that didn't. It was off by 78 K (16%; +58 K) in 18 lowest reported temperatures of growth, against 47 K for guessing, and by 267 K (50%; +255 K) in 8 of decomposition, or 126 K (24%; +37 K) with graphite, against 86 K. Temperatures outside 50 to 650 °C count as those ends, and without graphite 9 of the 15 precursors didn't decompose below 650 °C. Most of the processes that grew the metal burn the ligands of Ru, Rh or Ir, and none confirms the model's growth from a chloride, or of a silicide or an aluminide.", "The model also missed our pass mark on published processes for Co, Cu, Ni, Pt, W and four nitrides, with no silicide or aluminide among them. They were listed beforehand, but the model was then changed after runs on closely related cycles, and a few weren't calculated. In rev-vdW-DF2 it grew the metal in 13 of 15 that did (7 if every adsorbate crowds every other, and 4 in RPBE), though two of those were only a Cu precursor's own decomposition. The count stayed at 13 until more of nitrogen's steps were added, which made it 14, but that came after these results had been seen, so the gain is no test. It grew the metal in just 2 of 12 more that had been set aside as poorer tests. It grew a conducting nitride in 2 of 10 that did, and only from 450 °C. Of 28 that gave an oxide, another nitride or nothing, it wrongly grew the conductor in 11 (4 with that crowding), and nothing in 14. With O₂ or O₃ as the only co-reactant, all 12 processes of Co, Cu, Ni and W really gave oxides, but it gave the metal in 7. It was off by a mean 122 K (23% of the absolute temperature; +89 K with its sign) in 11 lowest reported temperatures of growth, most of all on the nitrides, against 79 K for guessing their median. In 11 temperatures of decomposition, many only bounds and none on Cu or Ni, it was off by 264 K (51%; +264 K), or 135 K (26%; +84 K) with graphite, against 66 K. Those figures count as 650 °C the 2 that didn't grow below that, and the 7 that didn't decompose (1 with graphite).", "Against the tabulated enthalpies of 26 whole reactions of 12 precursors (halides, carbonyls and RuO₄), for each molecule of precursor, the mean absolute error was 1.57 eV (47% of the mean size) in rev-vdW-DF2, 1.59 (47%) in r²SCAN+rVV10, 1.94 (57%) in optB88-vdW and 1.76 (52%) in RPBE. Every one was too far uphill in every method, so the methods' spread doesn't show this error. VASP repeated three of them in all but RPBE, and was a further 0.05 to 0.36 eV uphill (2% to 13% of the error). In rev-vdW-DF2, 93 differences between them of over 0.3 eV (5.1 on average) were 15% off, and 95% had the right sign. So rev-vdW-DF2 missed our pass mark (0.5 eV and 15%). For 3 that burn two precursors' ligands, the mean absolute error was 5.53 eV (8.9% of the mean size) in rev-vdW-DF2, 4.46 (7.1%) in r²SCAN+rVV10, 5.67 (9.1%) in optB88-vdW and 4.88 (7.8%) in RPBE. So rev-vdW-DF2 missed our pass mark (the same).", "Against 15 barriers of small molecules on Ru, Rh, Ir and NiAl, derived from measurements (three are those of functionals that match molecular beams, one of them RPBE), the mean absolute error was 0.41 eV (46% of the mean size) in rev-vdW-DF2, 0.50 (55%) in r²SCAN+rVV10, 0.35 (39%) in optB88-vdW and 0.16 (18%) in RPBE. On average rev-vdW-DF2 put the 7 from the gas 0.56 eV (77%) too low, the 5 splittings on the surface 0.29 eV (31%) too low and the 3 recombinations 0.28 eV (22%) too high. In rev-vdW-DF2, 29 differences between them of over 0.2 eV (0.87 on average) were 58% off, and 86% had the right sign. So rev-vdW-DF2 missed our pass mark (0.2 eV and 25%, with differences under 50% off and 85% right in sign). RPBE met it. Trends between faces are barely tested. No measured case had a halogen, a precursor or a large ligand, or was on Mo or a silicide.", "Against 9 binding energies of H, O and small molecules on Ru, Rh and Ir, derived from measurements, the mean absolute error was 0.33 eV (29% of the mean size) in rev-vdW-DF2, 0.49 (43%) in r²SCAN+rVV10, 0.33 (29%) in optB88-vdW and 0.29 (25%) in RPBE. In rev-vdW-DF2, all of them were too strong. RPBE's error is mostly that of NH₃ and two alkanes, which it binds too weakly or not at all. In rev-vdW-DF2, 7 differences between them of over 0.2 eV (0.61 on average) were 25% off, and 100% had the right sign. So rev-vdW-DF2 missed our pass mark (0.2 eV and 25%, with differences under 50% off and 85% right in sign). Trends between faces are barely tested. No measured case had a halogen, a precursor or a large ligand, or was on Mo or a compound."], "this_network": {"fragments": 147, "steps": {"with a saddle": 269, "with no saddle on their lowest proposed path": 1, "with an estimated top": 1}, "layers": 17}, "how_steps_are_given": "Each functional's list is the reaction energy and the barrier (electronic, in eV), and log10 of the rate constant per second at 200, 300 and 400 °C. All are for the bare face, and count from reactants that lie apart, so crowding changes them. A rate is the constant times each reactant's coverage, and a landing's is for one site at its dose's pressure. The bonds and the prefactor are rev-vdW-DF2's, and the prefactor goes with the electronic barrier at 300 °C. The lists of fastest steps rank only scissions, chosen transfers and desorption, and not additions or most other reverse steps, which may be faster.", "cycle": {"simulation": "rev-vdW-DF2's at 250 °C", "outcome": "unlimited growth, with solid C favoured", "its mean cycle's balance for each Cu atom, to two figures, without traces but with side reactions, which an endless supply of gas can make huge": "0.5 [Cu(iPr-amd)]2(g) + 2.6 O2(g) → Cu(s) + 0.56 CH3CH(CH3)NC(CH3)NC(CH3)CH3(g) + 0.37 CH3C(CH3)O(g) + 0.094 CH2CO(g) + 0.28 CH3CN(g) + 0.82 CO2(g) + 0.44 HCHO(g) + 0.23 CO(g) + 0.55 NO(g) + 1.8 H2O(g)", "route": "One closed route along that cycle's net flows, for one unit of Cu. Others run beside it, so its net reaction needn't be the balance.", "net": {"reaction": "1/2 [Cu(iPr-amd)]2(g) + 1/4 O2(g) → Cu(s) + CH3CH(CH3)NC(CH3)NC(CH3)CH3(g) + 1/2 H2O(g)", "electronic energy, and free energy at 200, 300 and 400 °C with each gas at 1 bar, in eV": {"rev-vdW-DF2": [-0.7, -1.52, -1.67, -1.83], "r²SCAN+rVV10": [-0.72, -1.54, -1.69, -1.85], "optB88-vdW": [-0.64, -1.45, -1.61, -1.77], "RPBE": [-0.97, -1.78, -1.94, -2.09]}, "agreement": "The functionals agree on the sign at 300 °C, where they differ by up to 0.33 eV, or 19% of its mean size.", "by_other_methods": {"about": "Enthalpy at 298 K, partly from measurement. The gases and the solid's free atoms are in each method, in Gaussians, with rev-vdW-DF2's vibrations. The atoms condense by their elements' measured enthalpies of sublimation (CRC Handbook, 2000), and a compound forms from its elements in rev-vdW-DF2. It has no spin–orbit coupling, whose lowering of a heavy atom would put deposition further downhill. No rate or simulation uses it. Against the tabulated enthalpies of 12 reductions of gaseous halides and oxides by H₂, the mean absolute error was 0.46 eV (20% of the mean size) in ωB97M-V, 0.55 (23%) in ωB97M(2) and 0.35 (15%) in CCSD(T). So ωB97M-V missed our pass mark (0.5 eV and 15%). On the 26 reactions by which the slabs' methods were checked, the mean absolute error was 0.72 eV (21% of the mean size) in ωB97M-V, 0.85 (25%) in ωB97M(2) and 0.32 (9.4%) in CCSD(T). On the 3 that burn ligands, the mean absolute error was 1.68 eV (2.7% of the mean size) in ωB97M-V, 1.68 (2.7%) in ωB97M(2) and 0.32 (2.1%) in CCSD(T) (on the 1 that gave a value). No scored case had Rh or Ir.", "enthalpy_at_25_°C_eV": {"ωB97M-V": -0.75, "ωB97M(2)": -0.37}}}, "doses": [{"dose": "[Cu(iPr-amd)]2", "sum": "1/2 [Cu(iPr-amd)]2(g) + 1/2 O* → Cu(s) + CH3CH(CH3)NC(CH3)NC(CH3)CH3(g) + 1/2 H2O(g)", "steps": [{"step": "[Cu(iPr-amd)]2(g) → 2 Cu(iPr-amd)*", "times": "1/2", "rev-vdW-DF2": [-1.48, 0.0, 3.6, 3.6, 3.5], "r²SCAN+rVV10": [-2.2, 0.0, 3.6, 3.6, 3.5], "optB88-vdW": [-1.76, 0.0, 3.6, 3.6, 3.5], "RPBE": [1.19, 1.19, -14.8, -12.5, -10.8]}, {"step": "Cu(iPr-amd)* → Cu* + iPr-amd*", "rev-vdW-DF2": [0.18, 0.39, 8.2, 8.9, 9.4], "r²SCAN+rVV10": [0.2, 0.37, 8.4, 9.0, 9.5], "optB88-vdW": [0.2, 0.4, 8.0, 8.8, 9.3], "RPBE": [0.36, 0.73, 4.5, 5.8, 6.8], "bonds_at_the_saddle": "Cu–N 3.59 Å", "log10_prefactor": 12.3}, {"step": "Cu* → Cu(s)", "reaction_energy_eV": {"rev-vdW-DF2": -0.81, "r²SCAN+rVV10": -0.97, "optB88-vdW": -0.76, "RPBE": -0.7}}, {"step": "iPr-amd* + O* → CH3CH(CH3)NC(CH3)NC(CH3)CH3* + OH*", "rev-vdW-DF2": [0.08, 0.88, 4.9, 6.3, 7.3], "r²SCAN+rVV10": [-0.01, 1.01, 3.6, 5.2, 6.4], "optB88-vdW": [0.16, 0.92, 4.5, 6.0, 7.0], "RPBE": [0.41, 0.94, 4.4, 5.8, 6.9], "bonds_at_the_saddle": "C–H 1.42 Å, H–O 1.13 Å", "log10_prefactor": 14.1}, {"step": "CH3CH(CH3)NC(CH3)NC(CH3)CH3* → CH3CH(CH3)NC(CH3)NC(CH3)CH3(g)", "rev-vdW-DF2": [1.03, 1.03, 9.4, 11.2, 12.4], "r²SCAN+rVV10": [1.54, 1.54, 3.9, 6.7, 8.6], "optB88-vdW": [1.11, 1.11, 8.5, 10.5, 11.8], "RPBE": [-1.11, 0.0, 13.0, 13.1, 13.1], "log10_prefactor": 20.2}, {"step": "2 OH* → H2O* + O*", "times": "1/2", "rev-vdW-DF2": [0.55, 0.55, 8.4, 9.3, 9.9], "r²SCAN+rVV10": [0.78, 0.78, 5.9, 7.5, 8.5], "optB88-vdW": [0.56, 0.56, 8.3, 9.3, 9.8], "RPBE": [0.26, 0.34, 10.2, 10.7, 11.0], "bonds_at_the_saddle": "O–H 1.38 Å, H–O 1.11 Å", "log10_prefactor": 14.2}, {"step": "H2O* → H2O(g)", "times": "1/2", "rev-vdW-DF2": [0.31, 0.31, 11.7, 12.1, 12.3], "r²SCAN+rVV10": [0.44, 0.44, 10.2, 10.8, 11.3], "optB88-vdW": [0.32, 0.32, 11.5, 11.9, 12.2], "RPBE": [-0.04, 0.0, 13.0, 13.1, 13.1], "log10_prefactor": 14.8}]}, {"dose": "O2", "sum": "1/4 O2(g) → 1/2 O*", "steps": [{"step": "O2(g) → O2*", "times": "1/4", "rev-vdW-DF2": [-0.99, 0.0, 5.2, 5.1, 5.1], "r²SCAN+rVV10": [-1.16, 0.0, 5.2, 5.1, 5.1], "optB88-vdW": [-1.06, 0.0, 5.2, 5.1, 5.1], "RPBE": [-0.18, 0.0, 3.2, 3.0, 2.9]}, {"step": "O2* → 2 O*", "times": "1/4", "rev-vdW-DF2": [-2.51, 0.09, 12.3, 12.4, 12.5], "r²SCAN+rVV10": [-2.81, 0.12, 12.0, 12.2, 12.4], "optB88-vdW": [-2.51, 0.08, 12.4, 12.6, 12.6], "RPBE": [-2.35, 0.13, 11.9, 12.1, 12.3], "bonds_at_the_saddle": "O–O 1.74 Å", "log10_prefactor": 13.3}]}]}, "competing_reactions": {"fastest_steps_of_each_reactant_and_ligand": {"Cu(iPr-amd)*": [{"step": "Cu(iPr-amd)* → Cu* + iPr-amd*", "values": "as above"}, {"step": "Cu(iPr-amd)* + O* → Cu(CH3CH(CH3)NC(CH3)NC(CH3)CH3)* + OH*", "rev-vdW-DF2": [-0.63, 0.7, 7.6, 8.7, 9.5], "r²SCAN+rVV10": [-0.54, 0.88, 5.7, 7.1, 8.1], "optB88-vdW": [-0.59, 0.74, 7.2, 8.3, 9.1], "RPBE": [-1.11, 0.41, 10.7, 11.2, 11.6], "bonds_at_the_saddle": "C–H 1.28 Å, H–O 1.32 Å", "log10_prefactor": 14.8}, {"step": "Cu(iPr-amd)* → Cu(CH3CH(CH3)NC(CH3)NC(CH3)CH3)* + H*", "rev-vdW-DF2": [-0.06, 0.79, 6.9, 8.1, 8.9], "r²SCAN+rVV10": [-0.04, 0.82, 6.5, 7.8, 8.6], "optB88-vdW": [-0.01, 0.83, 6.4, 7.6, 8.5], "RPBE": [-0.53, 0.73, 7.5, 8.6, 9.3], "bonds_at_the_saddle": "C–H 1.62 Å", "log10_prefactor": 15.0}, {"step": "Cu(iPr-amd)* → Cu(iPr-amd)(g)", "rev-vdW-DF2": [2.94, 2.94, -11.4, -6.1, -2.4], "r²SCAN+rVV10": [3.56, 3.56, -18.1, -11.6, -7.1], "optB88-vdW": [3.12, 3.12, -13.3, -7.7, -3.8], "RPBE": [1.17, 1.17, 7.4, 9.4, 10.8], "log10_prefactor": 19.7}], "O2*": [{"step": "O2* → 2 O*", "values": "as above"}, {"step": "O2* → O2(g)", "rev-vdW-DF2": [0.99, 0.99, 6.3, 8.0, 9.2], "r²SCAN+rVV10": [1.16, 1.16, 4.5, 6.6, 8.0], "optB88-vdW": [1.06, 1.06, 5.6, 7.4, 8.7], "RPBE": [0.18, 0.18, 13.0, 13.1, 13.1], "log10_prefactor": 16.8}], "iPr-amd*": [{"step": "iPr-amd* + O* → CH3CH(CH3)NC(CH3)NC(CH3)CH3* + OH*", "values": "as above"}, {"step": "iPr-amd* → CH3CH(CH3)NC(CH3)NC(CH3)CH3* + H*", "rev-vdW-DF2": [0.65, 1.07, 3.3, 5.0, 6.3], "r²SCAN+rVV10": [0.49, 1.08, 3.2, 5.0, 6.2], "optB88-vdW": [0.74, 1.12, 2.8, 4.6, 5.9], "RPBE": [0.98, 1.2, 2.0, 3.9, 5.3], "bonds_at_the_saddle": "C–H 1.86 Å", "log10_prefactor": 14.5}]}, "the_precursor_alone": {"about": "One dose and purge of the precursor on the clean face at 400 °C, in rev-vdW-DF2's simulation.", "gases_given_off_less_taken_up_per_nm2": {"CH3CH(CH3)NC(CH3)NC(CH3)CH3(g)": 18000, "[Cu(iPr-amd)]2(g)": -10000, "H2(g)": 7600, "HiPr-amd(g)": 2800, "CH3CN(g)": 0.072, "CH3CCH(g)": 0.026, "CH4(g)": 0.018}, "left_on_each_nm2": {}, "one_of_its_routes": "[Cu(iPr-amd)]2(g) → 2 Cu(s) + 2 CH3CH(CH3)NC(CH3)NC(CH3)CH3(g) + H2(g)", "steps": [{"step": "[Cu(iPr-amd)]2(g) → 2 Cu(iPr-amd)*", "values": "as above"}, {"step": "Cu(iPr-amd)* → Cu* + iPr-amd*", "times": "2", "values": "as above"}, {"step": "iPr-amd* → CH3CH(CH3)NC(CH3)NC(CH3)CH3* + H*", "times": "2", "values": "as above"}, {"step": "CH3CH(CH3)NC(CH3)NC(CH3)CH3* → CH3CH(CH3)NC(CH3)NC(CH3)CH3(g)", "times": "2", "values": "as above"}, {"step": "2 H* → H2*", "rev-vdW-DF2": [0.37, 0.91, 4.5, 6.2, 7.4], "r²SCAN+rVV10": [0.67, 1.01, 3.6, 5.4, 6.7], "optB88-vdW": [0.27, 0.94, 4.3, 6.0, 7.2], "RPBE": [0.19, 0.94, 4.3, 6.0, 7.2], "bonds_at_the_saddle": "H–H 1.00 Å", "log10_prefactor": 14.2}, {"step": "H2* → H2(g)", "rev-vdW-DF2": [0.04, 0.04, 11.2, 11.1, 11.0], "r²SCAN+rVV10": [0.05, 0.05, 11.1, 11.1, 11.0], "optB88-vdW": [0.05, 0.05, 11.1, 11.0, 11.0], "RPBE": [-0.02, 0.0, 11.9, 11.6, 11.5], "log10_prefactor": 11.4}, {"step": "Cu* → Cu(s)", "times": "2", "values": "as above"}]}, "by_thermodynamics": {"about": "Each reactant's most favourable overall reaction by itself or with the film, whatever its rate, among the calculated solids and this network's gases, by rev-vdW-DF2's free energy at 300 °C.", "[Cu(iPr-amd)]2": {"reaction": "[Cu(iPr-amd)]2(g) → 2 Cu(s) + 15/2 C(s) + 2 N2(g) + 17/2 CH4(g)", "electronic energy, and free energy at 200, 300 and 400 °C with each gas at 1 bar, in eV": {"rev-vdW-DF2": [-4.0, -11.11, -12.42, -13.7], "r²SCAN+rVV10": [-4.18, -11.29, -12.59, -13.87], "optB88-vdW": [-4.13, -11.24, -12.54, -13.82], "RPBE": [-5.37, -12.48, -13.78, -15.06]}, "agreement": "The functionals agree on the sign at 300 °C, where they differ by up to 1.36 eV, or 11% of its mean size."}, "O2": {"reaction": "4 Cu(s) + O2(g) → 2 Cu2O(s)", "electronic energy, and free energy at 200, 300 and 400 °C with each gas at 1 bar, in eV": {"rev-vdW-DF2": [-2.82, -2.08, -1.93, -1.79], "r²SCAN+rVV10": [-2.95, -2.21, -2.06, -1.92], "optB88-vdW": [-3.21, -2.47, -2.33, -2.18], "RPBE": [-1.99, -1.24, -1.1, -0.95]}, "agreement": "The functionals agree on the sign at 300 °C, where they differ by up to 1.23 eV, or 66% of its mean size."}}, "decomposition_in_the_gas": {"method": "Single points in Gaussian bases in our DFT code, on PBE0-D3(BJ) structures, for the single steps that a search with the learned potential OrbMol-v2 found likeliest. Saddles have transition-state theory's rates, and bonds that break without one a ceiling, from rejoining at every collision. The rates are for 10 Pa of the vapour in 100 Pa of N2, and are forward ones alone, so less is lost where the products rejoin. Surfaces, chains and routes of several steps aren't counted, and can be far faster. Against 5 measured rates of silanes' and aluminium alkyls' eliminations at high pressure, the rates were off by a mean factor of 18.1 in ωB97M-V, 19.8 in PBE0-D3(BJ) and 86.0 in r²SCAN-D4. As free-energy barriers, in ωB97M-V, 8 differences between them of over 0.2 eV (0.68 on average) were 29% off, and 100% had the right sign. So ωB97M-V missed our pass mark (tenfold, with differences under 50% off and 85% right in sign). No transition metal's rate was checked, nor the slowing at low pressure. These rates aren't in the simulation.", "[Cu(iPr-amd)]2": {"fastest_at_400_°C": "Cu(iPr-amd) → CuH + CH3CH(CH3)NC(CH3)NC(CH3)CH3", "doubts": ["These are the rates of the route through single Cu(iPr-amd) alone, and neither the vapour's rate nor a ceiling on it: at 300 °C it's mostly oligomers, which may decompose far faster by themselves."], "log10 of the calculated channels' forward rate per second at 200, 300 and 400 °C": {"ωB97M-V": [-9.6, -4.2, -0.9], "PBE0-D3(BJ)": [-11.1, -5.0, -1.5], "r²SCAN-D4": [-12.3, -6.6, -3.1], "ωB97M(2)": [-13.4, -6.9, -2.8]}, "notes_on_the_results": {"doubts": ["The splitting of Cu2(iPr-amd)2 isn't counted as decomposition. In ωB97M-V, under 0.1% of the formula units in 10 Pa are single Cu(iPr-amd) at 100 °C, and under 0.1% at 400 °C. The total lacks their reactions with each other, and the oligomers' own channels."]}}, "O2": {"fastest_at_400_°C": "O2 → 2 O", "log10 of a ceiling on the calculated channels' forward rate per second at 200, 300 and 400 °C": {"ωB97M-V": [-48.3, -38.7, -32.0], "PBE0-D3(BJ)": [-49.1, -39.4, -32.5], "r²SCAN-D4": [-51.4, -41.2, -34.1], "ωB97M(2)": [-47.9, -38.4, -31.7], "CCSD(T)": [-45.8, -36.6, -30.2]}}}}, "simulated_growth": {"about": "Simulated every 25 °C. Growth is the metal's atoms a nm² in the last cycle, and counts from 0.15. It's unlimited, as in chemical vapour deposition, if it's over 30 or if a dose of the precursor by itself still deposits over a quarter as much after 200 to 1,900 s of it, on the shared steps, which lack any traps or routes that this cycle's add. That deposit may then still be changing, by tenfold or more. What one reactant deposits otherwise is named at about that share, and etching is a net loss of the metal. Such rates assume an endless supply of gas. Self-limited growth needn't be saturated, since the cycle may clear the residues that stop a reactant by itself. A window is where growth is self-limited, the metal's share of the deposit is within 9 at.% of the film's, the precursor doesn't go on depositing with its residues, and no foreign solid is named. One is named only if it's favoured at the end of every dose (in unlimited growth, of the precursor's), among the elements and the incomplete set of compounds, nearly all binary, that were calculated. The face also has to hold over one atom a nm² of each of its foreign elements, even if only in whole ligands, so a solid may be favoured within a window too. Of several, the one that gains most for each of its atoms is named, though another may be more stable. Where the cycles swing, and no solid passes that test in all of them, one that passes it in over half of them is named. All four functionals put every checked deposition from a halide, a carbonyl or RuO4 too far uphill, by about half of its enthalpy's mean size, so a lack of growth, or etching, may be false even where they agree.", "doubt": "With O2 or O3 alone, all 12 checked published processes of Co, Cu, Ni and W gave oxides, which can't grow in these cycles, so the growth of metallic Cu is probably false. As the precursor lands, a ligand already lets go of much of its hold on the metal, so its binding includes that, and its first barriers aren't those of the whole molecule. Whether a search finds such a form is partly chance, and can make similar precursors' binding differ by over 2 eV. The precursor's carbon has no sink in the model's main runs, so any that stays shuts the face, and limits the growth by assumption. A lack of deposition by the precursor alone, or a window's upper end, is therefore no sign that it's stable. In the other limit, if its carbon can also become graphite with no barrier, which may be too easy, the precursor alone first goes on depositing at 50 °C in rev-vdW-DF2. Only bare C atoms and chains become graphite, so any other fragments can jam the face, and delay that by over 100 K. At 250 °C in rev-vdW-DF2; 250 °C in optB88-vdW the cycles don't settle, but swing, and their mean is given. Such swings need the model's uniform layer, and may not be real. Near or below the simulated amounts of N* and O*, DFT's layers rebuild the face or react, so their saturation is unsure, and a real face may go on reacting.", "rev-vdW-DF2": {"outcomes": {"50 to 100 °C": "no growth of Cu, with solid CuO favoured", "125 °C": "no growth of Cu, with solid C favoured", "150 to 225 °C": "no growth of Cu, with solid CuO favoured", "250 to 650 °C": "unlimited growth, with solid C favoured"}, "°C": [100, 150, 200, 250, 300, 350, 400], "Cu in a cycle": [0, 0, 0, 1.1, 2900, 7900, 15000], "Cu from the precursor alone, with no sink for its carbon": [5.0, 32, 250, 1200, 4300, 12000, 21000], "Cu from the precursor alone, if its residues can form solids, and its carbon graphite, with no barrier": [5.0, 32, 250, 1200, 4300, 12000, 21000], "where_the_layer_swings_from_cycle_to_cycle_so_that_the_last_ones'_mean_is_given": "250 °C", "C left in broken ligands by its first dose": [4.0, 13, 1.1, 0.5, 0.12, 0.018, 0.015], "at_225_°C_where_the_cycles_give_no_growth": {"left_on_each_nm2": {"O*": 8.9, "CuO(iPr-amd)*": 1.6}, "most_limiting_step": "Cu(iPr-amd)* → Cu* + iPr-amd*, in the dose and purge of O2. Its barrier on the bare face is 0.39 eV. Made ten times faster both ways, it raises the growth a few cycles later from 1e-05 to 8.2e-05, the most of 56 tried that pile up no residue. Over the last 20 of 200 more cycles the mean growth is 8.1e-05 with that haste, and 1e-05 without. It makes a bare adatom, which real growth may not need."}}, "r²SCAN+rVV10": {"outcomes": {"50 to 100 °C": "no growth of Cu, with solid C favoured", "125 to 275 °C": "no growth of Cu, with solid CuO favoured", "300 to 650 °C": "unlimited growth, with solid C favoured"}, "°C": [100, 150, 200, 250, 300, 350, 400], "Cu in a cycle": [0, 0, 0, 0, 43000, 200000, 200000], "Cu from the precursor alone, with no sink for its carbon": [5.7, 550, 5900, 31000, 110000, 210000, 200000], "Cu from the precursor alone, if its residues can form solids, and its carbon graphite, with no barrier": [5.7, 550, 5900, 31000, 110000, 210000, 200000], "C left in broken ligands by its first dose": [11, 10, 10, 10, 4.0, 2.3, 2.2], "at_275_°C_where_the_cycles_give_no_growth": {"left_on_each_nm2": {"O*": 8.9, "N*": 4.4}, "most_limiting_step": "N* + O* → NO*, in the dose and purge of O2. Its barrier on the bare face is 1.94 eV. Made ten times faster both ways, it raises the growth a few cycles later from 0.065 to 0.15, the most of 58 tried that pile up no residue. Over the last 20 of 200 more cycles the mean growth is 0.15 with that haste, and 0.065 without."}}, "optB88-vdW": {"outcomes": {"50 °C": "no growth of Cu, with solid CuO favoured", "75 °C": "no growth of Cu, with solid C favoured", "100 to 225 °C": "no growth of Cu, with solid CuO favoured", "250 °C": "unlimited growth, with solid Cu3N (which is unstable to its elements at 300 °C, and so stands for an impure film) favoured", "275 to 325 °C": "unlimited growth", "350 to 650 °C": "unlimited growth, with solid C favoured"}, "°C": [100, 150, 200, 250, 300, 350, 400], "Cu in a cycle": [0, 0, 0, 38, 5400, 14000, 35000], "Cu from the precursor alone, with no sink for its carbon": [11, 61, 430, 2200, 8400, 24000, 55000], "Cu from the precursor alone, if its residues can form solids, and its carbon graphite, with no barrier": [11, 61, 430, 2200, 8400, 24000, 55000], "where_the_layer_swings_from_cycle_to_cycle_so_that_the_last_ones'_mean_is_given": "250 °C", "C left in broken ligands by its first dose": [2.7, 9.6, 1.2, 0.52, 0.43, 0.065, 0.022], "at_225_°C_where_the_cycles_give_no_growth": {"left_on_each_nm2": {"O*": 8.9, "CuO(iPr-amd)*": 1.6}, "most_limiting_step": "Cu(iPr-amd)* → Cu* + iPr-amd*, in the dose and purge of O2. Its barrier on the bare face is 0.40 eV. Made ten times faster both ways, it raises the growth a few cycles later from 3.7e-06 to 3.3e-05, the most of 46 tried that pile up no residue. Over the last 20 of 200 more cycles the mean growth is 3.1e-05 with that haste, and 3.8e-06 without. It makes a bare adatom, which real growth may not need."}}, "RPBE": {"outcomes": {"50 to 300 °C": "no growth of Cu, with solid Cu2O favoured", "325 to 625 °C": "no growth of Cu, with solid C favoured", "650 °C": "unlimited growth, with solid C favoured"}, "°C": [100, 150, 200, 250, 300, 350, 400], "Cu in a cycle": [0, 0, 0, 0, 0, 0, 0], "Cu from the precursor alone, with no sink for its carbon": [0, 0, 0, 0, 0, 0, 0], "Cu from the precursor alone, if its residues can form solids, and its carbon graphite, with no barrier": [0, 0, 0, 0, 0, 0, 0], "C left in broken ligands by its first dose": [0, 0, 0, 0, 0.013, 0.092, 0.44], "at_400_°C_where_the_cycles_give_no_growth": {"left_on_each_nm2": {"O*": 6.7, "Cu(CH3CH(CH3)NC(CH3)NC(CH3)CH3)*": 1.6}, "most_limiting_step": "The face is still slowly filling with C and N, of which the doses remove less than they bring."}}, "rev-vdW-DF2, if every adsorbate crowds every other": {"50 to 375 °C": "no growth of Cu, with solid CuO favoured", "400 to 475 °C": "no growth of Cu, with solid Cu2O favoured", "500 to 650 °C": "unlimited growth, with solid C favoured"}}, "one_simulated_cycle": {"about": "The mean of the last 32 of the 100 cycles, which swing, of rev-vdW-DF2's simulation at 250 °C, on each nm². Only the largest amounts are given.", "doses": [{"dose": "[Cu(iPr-amd)]2", "gases_given_off_less_taken_up": {"H2O(g)": 2.0, "CO2(g)": 0.74, "CH3CH(CH3)NC(CH3)NC(CH3)CH3(g)": 0.63, "[Cu(iPr-amd)]2(g)": -0.56, "CH3C(CH3)O(g)": 0.41, "HCHO(g)": 0.39, "CH3CN(g)": 0.31}, "left_after_its_purge": {"N*": 4.1, "O*": 4.1, "CH3C(N)N*": 0.095}}, {"dose": "O2", "gases_given_off_less_taken_up": {"O2(g)": -2.9, "NO(g)": 0.6, "CO2(g)": 0.18, "HCHO(g)": 0.095, "H2O(g)": 0.05}, "left_after_its_purge": {"O*": 8.8, "N*": 3.7}}]}, "simulated_window_up_to_400_°C": {"rev-vdW-DF2": "none", "r²SCAN+rVV10": "none", "optB88-vdW": "none", "RPBE": "none", "agreement": "No functional has one.", "rev-vdW-DF2, if every adsorbate crowds every other": "none"}}